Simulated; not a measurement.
{"formula": "KCrP2O5S2", "space_group": "C2", "property": "relaxed structure and formation energy", "method": {"name": "r²SCAN", "program": "dft", "known_error": "On oxides and halides in our tests, it missed measured formation enthalpies by 0.07 eV per atom and volumes by 1% on average. Its competing phases and elements may have used any of our builds. Put on one zero, their energies agreed within 0.13 meV per atom in nine of ten, but about one magnetic run in fifty ended in another state."}, "notes": ["The hull is built from a list of measured and predicted phases of these elements, in the same method. Most of those were relaxed by a learned potential and then loosely by DFT, which in a few left the potential's cell as it was.", "In our tests the cohesive energies of 22 transition metals missed by 0.4 eV per atom on average, and a compound carries its elements' errors in proportion.", "A label such as O1 counts that element's sites, in the structure's order.", "Our list of phases has no other structure of this formula, so none was compared.", "r²SCAN can choose the wrong magnetic order, or give one to a crystal that really has none."], "caution": "Some of these results are doubtful; see the notes after them.", "structure": {"cell": {"a": 7.349, "b": 8.786, "c": 6.448, "beta": 79.52}, "sites": [["K", "2a", 0, 0, 0], ["Cr", "2b", 0, 0.2697, 0.5], ["P", "4c", 0.1783, 0.5931, 0.5705], ["O", "2b", 0, 0.6708, 0.5], ["O", "4c", 0.1274, 0.4308, 0.6344], ["O", "4c", 0.1572, 0.112, 0.6103], ["S", "4c", 0.2518, 0.2252, 0.2005]], "relaxed_in": "r²SCAN", "before_relaxation": {"source": "a calculated one from the Open Quantum Materials Database", "space_group": "C2", "cell": {"a": 7.376, "b": 8.755, "c": 5.877, "beta": 93.27}, "sites": [["K", "2a", 0, 0, 0], ["Cr", "2b", 0, 0.3438, 0.5], ["P", "4c", 0.1949, 0.6691, 0.5759], ["O", "2b", 0, 0.7477, 0.5], ["O", "4c", 0.158, 0.5063, 0.6542], ["O", "4c", 0.1796, 0.1823, 0.6236], ["S", "4c", 0.1901, 0.3032, 0.1781]]}}, "values": {"formation_energy_eV_per_atom": -1.943, "energy_above_hull_meV_per_atom": 43, "cohesive_energy_eV_per_atom": 4.78, "band_gap_eV": 2.47, "gap_is_direct": false, "least_direct_gap_eV": 2.54, "density_g_per_cm3": 2.41, "volume_Å3_per_atom": 18.61, "magnetic_order": "ferromagnetic", "kind_of_order_is_decided_in_this_method": false, "net_moment_μB_per_formula_unit": 3.0, "dimensions_of_bonding": 3, "is_polar": true, "nearest_neighbours_Å": {"P–O": 1.51, "Cr–O": 1.98, "P–S": 2.02, "K–O": 2.75}, "neighbours": {"K": "2 O at 2.75 Å (138° apart) and 4 S (2 at 3.14 and 2 at 3.16 Å)", "Cr": "4 O (2 at 1.98 and 2 at 2.01 Å) and 2 S at 2.45 Å [CrO₄S₂ octahedron, angles 77 to 97°]", "P": "3 O (1 at 1.51, 1 at 1.53 and 1 at 1.61 Å) and 1 S at 2.02 Å", "O1": "2 P at 1.61 Å (130° apart)", "O2": "1 P at 1.51 Å and 1 Cr at 1.98 Å (P–O–Cr 132°)", "O3": "1 P at 1.53 Å, 1 Cr at 2.01 Å (P–O–Cr 103°) and 1 K at 2.75 Å", "S": "1 P at 2.02 Å, 1 Cr at 2.45 Å (P–S–Cr 77°) and 2 K at 3.14 and 3.16 Å"}, "lowest_mixture_of_other_formulas": [{"formula": "KCrP2O7", "space_group": "P2_1/c", "share_of_atoms": 0.714, "formation_energy_eV_per_atom": -2.493, "structure_is_from": "the Materials Project"}, {"formula": "KCrP2S7", "space_group": "C2", "share_of_atoms": 0.286, "formation_energy_eV_per_atom": -0.718, "structure_is_from": "the Materials Project"}], "energy_above_that_mixture_meV_per_atom": 43}, "notes_on_the_results": {"notes": ["DFT reaches this structure both by itself and after a learned potential has taken the relaxation's first steps. No distortion of lower symmetry was looked for, except any that an order of spins or orbitals brings, so the crystal may be unstable against one.", "The crystal's relaxation moved far from the starting structure.", "Through its 4 O and 2 S, Cr shares edges with 2 P, and corners with 2 P. Through its 3 O and 1 S, P shares an edge with 1 Cr, and corners with 1 Cr and 1 P (P–O–P 130°). That count leaves out K.", "The formation energy is relative to bcc K, antiferromagnetic bcc Cr, black P (measured enthalpies usually start from red P or else from white P, which lies higher), O₂ molecules and orthorhombic S₈.", "The magnetic order is undecided, since the lowest states are too close to rank with confidence.", "The gap depends on the order: in r²SCAN and on the same k-points, another state, with opposed spins and no net moment, has a gap that is 0.15 eV wider.", "The band gap is indirect, from a point near k = (0.41, 0, 0.45) to the zone-boundary point k = (0, 1, 0). Both edges of the gap belong to the majority spin. The least direct gap within one spin lies at a point near k = (0.58, 0, −0.4). Here k is in the reciprocal axes of the conventional cell.", "Without a U, the gap in r²SCAN of a compound with moments on an open d shell can be several times too narrow."]}, "run_times": {"relaxation_and_ground_state": ["The learned potential PET-OMat, first guess at the structure, which DFT may not use (11 atoms): 8 s on 4 vCPUs (AMD EPYC).", "r²SCAN single point, 14 runs: from 12 s (11 atoms, 48 k-points, spin-polarised, light settings) to 35 s (11 atoms, 96 k-points, spin-polarised, light settings) on 4 vCPUs (Intel Xeon), summing to 4.8 min.", "r²SCAN single point, 9 runs (spin-polarised): from 5 s (22 atoms, 24 k-points, light settings) to 25 s (22 atoms, 100 k-points) on 16 vCPUs, summing to 1.8 min.", "r²SCAN relaxation, 5 runs (spin-polarised): from 4 s (11 atoms, 32 k-points, 2 steps) to 32 s (22 atoms, 24 k-points, 11 steps) on 16 vCPUs, summing to 67 s.", "r²SCAN single point with band energies, 3 runs (11 atoms, 200 k-points, spin-polarised): from 11 s (bands at 118 k-points) to 15 s (bands at 10 k-points) on 16 vCPUs, summing to 41 s.", "Together these used 78 vCPU-minutes."]}}